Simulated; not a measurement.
{"formula": "RhCu2Zn4", "space_group": "Cmmm", "property": "plasma frequency and Fermi velocity", "method": {"name": "r²SCAN", "program": "The DFT code and BoltzTraP2 26.3.1", "known_error": "In our tests on 28 metals, its plasma frequencies missed the measured ones by 13% in the median and were mostly too high, most of all in the magnets Fe and FeSn, at 1.7 and 2.6 times the measured."}, "notes": ["BoltzTraP2 interpolated the bands from 869 irreducible k-points. The sums over the Fermi surface are at 300 K, without spin–orbit coupling. The plasma frequency is Drude's, unscreened. All electrons are taken to have one mean free path λ, which isn't calculated. Correlations that make electrons heavier are left out."], "structure": {"cell": {"a": 6.041, "b": 8.128, "c": 3.986}, "sites": [["Rh", "2a", 0, 0, 0], ["Cu", "4j", 0, 0.2257, 0.5], ["Zn", "4e", 0.25, 0.25, 0], ["Zn", "4h", 0.2881, 0, 0.5]], "relaxed_in": "r²SCAN", "starting_structure": "a calculated one from the Alexandria database"}, "values": {"plasma_frequency_eV": 5.43, "rms_fermi_velocity_1e5_m_per_s": 6.7, "resistivity_times_mean_free_path_1e-16_ohm_m2": 11.9, "lowest_plasma_frequency_eV": 4.98, "highest_plasma_frequency_eV": 6.14, "resistivity_times_mean_free_path_along_best_axis_1e-16_ohm_m2": 9.61, "resistivity_times_mean_free_path_along_worst_axis_1e-16_ohm_m2": 14.6}, "ground_state": {"method": "r²SCAN", "program": "dft", "energy_above_hull_meV_per_atom": 80, "magnetic_order": "none"}, "notes_on_the_results": {"notes": ["The plasma frequency is 6.14 eV along c, 5.08 along a and 4.98 along b, with a root mean square of 5.43. On their own k-mesh, these sums have 0.35 states per eV and atom at the Fermi level.", "The resistivity times λ is 9.61 × 10⁻¹⁶ Ω m² along c, 12.7 along b and 14.6 along a, with a harmonic mean of 11.9."]}, "run_times": {"this_property": ["r²SCAN single point with band energies (7 atoms, 480 k-points, bands at 137 k-points): 20 s on 4 vCPUs (AMD EPYC).", "r²SCAN single point with band energies, 4 runs (7 atoms, 480 k-points): from 10 s (bands at 336 k-points) to 16 s (bands at 320 k-points) on 16 vCPUs (AMD EPYC), summing to 49 s.", "BoltzTraP2, band interpolation and Boltzmann transport, 3 runs (7 atoms, 4 bands): from 10 s (137 irreducible k-points) to 12 s (869 irreducible k-points) on 4 vCPUs (AMD EPYC), summing to 33 s.", "Together these used 17 vCPU-minutes."]}}